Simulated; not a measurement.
{"material": "amorphous Zr₀.₇Nb₀.₃O₂.₁₅ on GaN", "family": "amorphous insulators on GaN and silicon carbide", "design": {"channel": "GaN", "host": "Zr", "guest": "Nb", "share": 0.3, "nitrogen": 0}, "what": "one periodic stack of amorphous Zr₀.₇Nb₀.₃O₂.₁₅ and GaN(0001), with two interfaces", "formula": "Ga120Nb10Zr23H18N120O80", "method": "Quenched from the melt with the learned potential PET-MAD, and partly relaxed in r²SCAN with the channel's inner planes held. The barriers use this stack's line-up, HSE06 edges for the channel, and dielectric-dependent PBE0 edges for the vibrating glass. The channel is two mirrored halves, whose backs are capped with hydrogen and face each other across a gap.", "check_against_measurements": {"summary": "Barriers for holes were compared with 18 photoemission values from three groups, mostly of simple oxides on GaN. A change of insulator within one group's values was 0.63 eV off, against 1.03 eV for predicting no change, but among the metal oxides alone it was hardly better than predicting no change. Barriers for electrons failed the same check (1.6 eV off, no better than no change), and oxynitrides, the interface's own dipole and the other properties are unchecked.", "properties": {"barrier for holes": {"bar": "missed, with an error in a change of 0.63 eV, where 0.5 was allowed and predicting no change gives 1.03", "least_change_taken_as_resolved": "0.65 eV"}}, "failed": {"barrier for electrons": "an error in a change of 1.63 eV, against a bar of 0.50 and 1.60 for predicting no change"}}, "known_limit": "Against 12 measured cases on GaN and SiC, ten of this method's conduction edges were within about 0.8 eV, as often high as low. MgO's was about 3 eV too low, and that of an oxide of Al and Ti 1.5 eV too high. So a change in the barrier for electrons between insulators was no better than predicting none.", "caveats": ["By our own rule, a cell is partly crystallised if its cations' strongest Bragg peak is over half a perfect crystal's. Glassy ones have 0.15 to 0.4 of it, and some lie between.", "The hybrid's gaps of these glasses can miss those of real films by about 2 eV either way. Silica's is 9.9 eV against a measured 8.9 (Afanas'ev and Stesmans, 2000), and MgO's barriers on GaN are 2.3 eV for holes and 0.1 for electrons, against a measured 1.2 and 2.8 (Supardan and colleagues, 2019)."], "against_photoemission": "This very pair wasn't compared. In the check's ZrO₂ on GaN, the insulator's conduction edge over the channel's valence edge is 0.32 eV below one group's measured value, and the barrier for holes is 0.75 eV above one group's measured value. This design may miss by another amount.", "quench_ps": 13.8, "partly_crystallised": false, "strongest_bragg_peak_of_the_cations": 0.3, "barriers_ev": {"electrons": 1.167, "holes": 0.732}, "r2scan_gap_at_one_k_point_ev": 1.804, "largest_force_left_ev_angstrom": 0.381, "structure_from_learned_potential": {"lattice_angstrom": [[9.567, 5.524, 0.0], [-9.567, 5.524, 0.0], [0.0, 0.0, 46.257]], "sites_fractional": [["Ga", 0.002, 0.5041, 0.6035], ["Ga", 0.1674, 0.8359, 0.6084], ["Ga", 0.0027, 0.0064, 0.609], ["Ga", 0.1731, 0.3389, 0.6058], ["Ga", 0.3335, 0.6674, 0.6054], ["Ga", 0.3329, 0.1682, 0.6081], ["Ga", 0.5039, 0.5025, 0.6063], ["Ga", 0.6716, 0.8377, 0.6071], ["Ga", 0.5032, 0.0018, 0.6063], ["Ga", 0.6687, 0.3348, 0.6066], ["Ga", 0.8331, 0.6722, 0.6043], ["Ga", 0.8381, 0.1729, 0.6063], ["N", 0.1691, 0.6735, 0.5918], ["N", 0.3332, 0.0014, 0.5939], ["N", 0.1692, 0.1688, 0.5931], ["N", 0.3379, 0.504, 0.592], ["N", 0.5028, 0.8348, 0.5934], ["N", 0.5004, 0.3316, 0.593], ["N", 0.6659, 0.6704, 0.5919], ["N", 0.8376, 0.0048, 0.593], ["N", 0.67, 0.1696, 0.5925], ["N", 0.8319, 0.5018, 0.5919], ["N", 0.004, 0.8401, 0.5937], ["N", 0.0066, 0.3394, 0.5917], ["Ga", 0.1673, 0.6685, 0.5501], ["Ga", 0.3328, 0.0001, 0.5512], ["Ga", 0.1669, 0.1663, 0.5509], ["Ga", 0.3338, 0.5003, 0.5502], ["Ga", 0.5008, 0.8336, 0.5508], ["Ga", 0.4997, 0.3325, 0.5508], ["Ga", 0.6659, 0.6672, 0.5502], ["Ga", 0.8344, 0.0006, 0.5509], ["Ga", 0.6674, 0.1673, 0.5505], ["Ga", 0.8324, 0.4997, 0.55], ["Ga", 0.0016, 0.8352, 0.551], ["Ga", 0.001, 0.3337, 0.55], ["N", 0.0, 0.5, 0.5366], ["N", 0.1667, 0.8333, 0.5366], ["N", 0.0, 0.0, 0.5366], ["N", 0.1667, 0.3333, 0.5366], ["N", 0.3333, 0.6667, 0.5366], ["N", 0.3333, 0.1667, 0.5366], ["N", 0.5, 0.5, 0.5366], ["N", 0.6667, 0.8333, 0.5366], ["N", 0.5, 0.0, 0.5366], ["N", 0.6667, 0.3333, 0.5366], ["N", 0.8333, 0.6667, 0.5366], ["N", 0.8333, 0.1667, 0.5366], ["Ga", 0.0, 0.5, 0.4943], ["Ga", 0.1667, 0.8333, 0.4943], ["Ga", 0.0, 0.0, 0.4943], ["Ga", 0.1667, 0.3333, 0.4943], ["Ga", 0.3333, 0.6667, 0.4943], ["Ga", 0.3333, 0.1667, 0.4943], ["Ga", 0.5, 0.5, 0.4943], ["Ga", 0.6667, 0.8333, 0.4943], ["Ga", 0.5, 0.0, 0.4943], ["Ga", 0.6667, 0.3333, 0.4943], ["Ga", 0.8333, 0.6667, 0.4943], ["Ga", 0.8333, 0.1667, 0.4943], ["N", 0.1667, 0.6667, 0.4804], ["N", 0.3333, 1.0, 0.4804], ["N", 0.1667, 0.1667, 0.4804], ["N", 0.3333, 0.5, 0.4804], ["N", 0.5, 0.8333, 0.4804], ["N", 0.5, 0.3333, 0.4804], ["N", 0.6667, 0.6667, 0.4804], ["N", 0.8333, 1.0, 0.4804], ["N", 0.6667, 0.1667, 0.4804], ["N", 0.8333, 0.5, 0.4804], ["N", 0.0, 0.8333, 0.4804], ["N", 1.0, 0.3333, 0.4804], ["Ga", 0.1667, 0.6667, 0.4381], ["Ga", 0.3333, 1.0, 0.4381], ["Ga", 0.1667, 0.1667, 0.4381], ["Ga", 0.3333, 0.5, 0.4381], ["Ga", 0.5, 0.8333, 0.4381], ["Ga", 0.5, 0.3333, 0.4381], ["Ga", 0.6667, 0.6667, 0.4381], ["Ga", 0.8333, 1.0, 0.4381], ["Ga", 0.6667, 0.1667, 0.4381], ["Ga", 0.8333, 0.5, 0.4381], ["Ga", 0.0, 0.8333, 0.4381], ["Ga", 1.0, 0.3333, 0.4381], ["N", 0.0, 0.5, 0.4243], ["N", 0.1667, 0.8333, 0.4243], ["N", 0.0, 0.0, 0.4243], ["N", 0.1667, 0.3333, 0.4243], ["N", 0.3333, 0.6667, 0.4243], ["N", 0.3333, 0.1667, 0.4243], ["N", 0.5, 0.5, 0.4243], ["N", 0.6667, 0.8333, 0.4243], ["N", 0.5, 0.0, 0.4243], ["N", 0.6667, 0.3333, 0.4243], ["N", 0.8333, 0.6667, 0.4243], ["N", 0.8333, 0.1667, 0.4243], ["Ga", 0.0, 0.5, 0.382], ["Ga", 0.1667, 0.8333, 0.382], ["Ga", 0.0, 0.0, 0.382], ["Ga", 0.1667, 0.3333, 0.382], ["Ga", 0.3333, 0.6667, 0.382], ["Ga", 0.3333, 0.1667, 0.382], ["Ga", 0.5, 0.5, 0.382], ["Ga", 0.6667, 0.8333, 0.382], ["Ga", 0.5, 0.0, 0.382], ["Ga", 0.6667, 0.3333, 0.382], ["Ga", 0.8333, 0.6667, 0.382], ["Ga", 0.8333, 0.1667, 0.382], ["N", 0.1667, 0.6667, 0.3681], ["N", 0.3333, 1.0, 0.3681], ["N", 0.1667, 0.1667, 0.3681], ["N", 0.3333, 0.5, 0.3681], ["N", 0.5, 0.8333, 0.3681], ["N", 0.5, 0.3333, 0.3681], ["N", 0.6667, 0.6667, 0.3681], ["N", 0.8333, 1.0, 0.3681], ["N", 0.6667, 0.1667, 0.3681], ["N", 0.8333, 0.5, 0.3681], ["N", 0.0, 0.8333, 0.3681], ["N", 1.0, 0.3333, 0.3681], ["H", 0.3333, 1.0, 0.3461], ["H", 0.1667, 0.1667, 0.3461], ["H", 0.3333, 0.5, 0.3461], ["H", 0.5, 0.8333, 0.3461], ["H", 0.6667, 0.6667, 0.3461], ["H", 0.6667, 0.1667, 0.3461], ["H", 0.8333, 0.5, 0.3461], ["H", 0.0, 0.8333, 0.3461], ["H", 1.0, 0.3333, 0.3461], ["Ga", 0.9997, 0.5009, 0.0011], ["Ga", 0.1702, 0.837, 0.0006], ["Ga", 0.005, 0.0042, 0.0012], ["Ga", 0.1658, 0.3338, 0.0002], ["Ga", 0.3361, 0.668, 0.0067], ["Ga", 0.3364, 0.1752, 0.9974], ["Ga", 0.5048, 0.5039, 0.9991], ["Ga", 0.6782, 0.8381, 0.9969], ["Ga", 0.5048, 0.0055, 0.0057], ["Ga", 0.6711, 0.3413, 0.0003], ["Ga", 0.8393, 0.6736, 0.0013], ["Ga", 0.8363, 0.168, 0.9968], ["N", 0.1699, 0.67, 0.0139], ["N", 0.3374, 0.0062, 0.0129], ["N", 0.1721, 0.1704, 0.0144], ["N", 0.335, 0.5015, 0.0139], ["N", 0.5055, 0.8368, 0.0125], ["N", 0.502, 0.3353, 0.0139], ["N", 0.6698, 0.6712, 0.0135], ["N", 0.8379, 0.0046, 0.0136], ["N", 0.6708, 0.1721, 0.0133], ["N", 0.8359, 0.5048, 0.0151], ["N", 0.007, 0.8387, 0.0153], ["N", 0.9987, 0.334, 0.0136], ["Ga", 0.1652, 0.6667, 0.0569], ["Ga", 0.3326, 0.0018, 0.0563], ["Ga", 0.1676, 0.1668, 0.056], ["Ga", 0.3335, 0.4977, 0.0567], ["Ga", 0.5028, 0.8342, 0.057], ["Ga", 0.4999, 0.3331, 0.0557], ["Ga", 0.6671, 0.6672, 0.0556], ["Ga", 0.8342, 0.001, 0.0555], ["Ga", 0.6698, 0.1697, 0.0563], ["Ga", 0.8332, 0.5007, 0.0566], ["Ga", 0.0003, 0.8342, 0.0567], ["Ga", 0.9993, 0.3324, 0.0557], ["N", 0.0, 0.5, 0.07], ["N", 0.1667, 0.8333, 0.07], ["N", 0.0, 0.0, 0.07], ["N", 0.1667, 0.3333, 0.07], ["N", 0.3333, 0.6667, 0.07], ["N", 0.3333, 0.1667, 0.07], ["N", 0.5, 0.5, 0.07], ["N", 0.6667, 0.8333, 0.07], ["N", 0.5, 0.0, 0.07], ["N", 0.6667, 0.3333, 0.07], ["N", 0.8333, 0.6667, 0.07], ["N", 0.8333, 0.1667, 0.07], ["Ga", 0.0, 0.5, 0.1123], ["Ga", 0.1667, 0.8333, 0.1123], ["Ga", 0.0, 0.0, 0.1123], ["Ga", 0.1667, 0.3333, 0.1123], ["Ga", 0.3333, 0.6667, 0.1123], ["Ga", 0.3333, 0.1667, 0.1123], ["Ga", 0.5, 0.5, 0.1123], ["Ga", 0.6667, 0.8333, 0.1123], ["Ga", 0.5, 0.0, 0.1123], ["Ga", 0.6667, 0.3333, 0.1123], ["Ga", 0.8333, 0.6667, 0.1123], ["Ga", 0.8333, 0.1667, 0.1123], ["N", 0.1667, 0.6667, 0.1261], ["N", 0.3333, 1.0, 0.1261], ["N", 0.1667, 0.1667, 0.1261], ["N", 0.3333, 0.5, 0.1261], ["N", 0.5, 0.8333, 0.1261], ["N", 0.5, 0.3333, 0.1261], ["N", 0.6667, 0.6667, 0.1261], ["N", 0.8333, 1.0, 0.1261], ["N", 0.6667, 0.1667, 0.1261], ["N", 0.8333, 0.5, 0.1261], ["N", 0.0, 0.8333, 0.1261], ["N", 1.0, 0.3333, 0.1261], ["Ga", 0.1667, 0.6667, 0.1684], ["Ga", 0.3333, 1.0, 0.1684], ["Ga", 0.1667, 0.1667, 0.1684], ["Ga", 0.3333, 0.5, 0.1684], ["Ga", 0.5, 0.8333, 0.1684], ["Ga", 0.5, 0.3333, 0.1684], ["Ga", 0.6667, 0.6667, 0.1684], ["Ga", 0.8333, 1.0, 0.1684], ["Ga", 0.6667, 0.1667, 0.1684], ["Ga", 0.8333, 0.5, 0.1684], ["Ga", 0.0, 0.8333, 0.1684], ["Ga", 1.0, 0.3333, 0.1684], ["N", 0.0, 0.5, 0.1823], ["N", 0.1667, 0.8333, 0.1823], ["N", 0.0, 0.0, 0.1823], ["N", 0.1667, 0.3333, 0.1823], ["N", 0.3333, 0.6667, 0.1823], ["N", 0.3333, 0.1667, 0.1823], ["N", 0.5, 0.5, 0.1823], ["N", 0.6667, 0.8333, 0.1823], ["N", 0.5, 0.0, 0.1823], ["N", 0.6667, 0.3333, 0.1823], ["N", 0.8333, 0.6667, 0.1823], ["N", 0.8333, 0.1667, 0.1823], ["Ga", 0.0, 0.5, 0.2246], ["Ga", 0.1667, 0.8333, 0.2246], ["Ga", 0.0, 0.0, 0.2246], ["Ga", 0.1667, 0.3333, 0.2246], ["Ga", 0.3333, 0.6667, 0.2246], ["Ga", 0.3333, 0.1667, 0.2246], ["Ga", 0.5, 0.5, 0.2246], ["Ga", 0.6667, 0.8333, 0.2246], ["Ga", 0.5, 0.0, 0.2246], ["Ga", 0.6667, 0.3333, 0.2246], ["Ga", 0.8333, 0.6667, 0.2246], ["Ga", 0.8333, 0.1667, 0.2246], ["N", 0.1667, 0.6667, 0.2384], ["N", 0.3333, 1.0, 0.2384], ["N", 0.1667, 0.1667, 0.2384], ["N", 0.3333, 0.5, 0.2384], ["N", 0.5, 0.8333, 0.2384], ["N", 0.5, 0.3333, 0.2384], ["N", 0.6667, 0.6667, 0.2384], ["N", 0.8333, 1.0, 0.2384], ["N", 0.6667, 0.1667, 0.2384], ["N", 0.8333, 0.5, 0.2384], ["N", 0.0, 0.8333, 0.2384], ["N", 1.0, 0.3333, 0.2384], ["H", 0.3333, 1.0, 0.2605], ["H", 0.1667, 0.1667, 0.2605], ["H", 0.3333, 0.5, 0.2605], ["H", 0.5, 0.8333, 0.2605], ["H", 0.6667, 0.6667, 0.2605], ["H", 0.6667, 0.1667, 0.2605], ["H", 0.8333, 0.5, 0.2605], ["H", 0.0, 0.8333, 0.2605], ["H", 1.0, 0.3333, 0.2605], ["O", 0.3752, 0.6415, 0.8902], ["O", 0.5891, 0.5778, 0.8675], ["O", 0.4672, 0.3013, 0.7012], ["O", 0.5297, 0.6539, 0.7542], ["O", 0.0161, 0.026, 0.6492], ["O", 0.5116, 0.0232, 0.6453], ["O", 0.6832, 0.3721, 0.9606], ["Zr", 0.0649, 0.5102, 0.7287], ["O", 0.1645, 0.8294, 0.6508], ["O", 0.5327, 0.9176, 0.9215], ["O", 0.115, 0.9889, 0.9104], ["O", 0.5183, 0.1622, 0.7605], ["Zr", 0.425, 0.6868, 0.7207], ["O", 0.9795, 0.1321, 0.9105], ["O", 0.6739, 0.3405, 0.6479], ["O", 0.8368, 0.4163, 0.7403], ["O", 0.9982, 0.6143, 0.6951], ["O", 0.7, 0.8589, 0.6465], ["O", 0.719, 0.5104, 0.7012], ["Zr", 0.0966, 0.8863, 0.7641], ["O", 0.5695, 0.2667, 0.9013], ["Zr", 0.7841, 0.6693, 0.8863], ["Zr", 0.3751, 0.4751, 0.8754], ["O", 0.6096, 0.1769, 0.7079], ["O", 0.5619, 0.8751, 0.8527], ["Zr", 0.7426, 0.8246, 0.7538], ["Nb", 0.4423, 0.0154, 0.7311], ["O", 0.142, 0.0921, 0.8507], ["O", 0.1262, 0.0774, 0.7781], ["Nb", 0.6934, 0.9616, 0.8238], ["Zr", 0.5081, 0.1623, 0.6689], ["O", 0.3945, 0.3751, 0.8369], ["Zr", 0.2481, 0.7177, 0.7892], ["O", 0.6793, 0.8501, 0.7926], ["Zr", 0.509, 0.3594, 0.9343], ["O", 0.6972, 0.5389, 0.9204], ["Zr", 0.0195, 0.2514, 0.6719], ["O", 0.9401, 0.8413, 0.6888], ["Nb", 0.7149, 0.2759, 0.8786], ["O", 0.1773, 0.4101, 0.8616], ["O", 0.0538, 0.6541, 0.7607], ["O", 0.7954, 0.8568, 0.9001], ["Zr", 0.8383, 0.5504, 0.7717], ["O", 0.0715, 0.2673, 0.8101], ["Zr", 0.6238, 0.4444, 0.8361], ["O", 0.8538, 0.3963, 0.9089], ["Zr", 0.1689, 0.9188, 0.8445], ["O", 0.9859, 0.5122, 0.9622], ["O", 0.996, 0.5334, 0.6427], ["Zr", 0.0724, 0.1555, 0.7405], ["O", 0.8764, 0.7566, 0.7636], ["O", 0.0315, 0.0003, 0.9615], ["O", 0.34, 0.0105, 0.6968], ["Nb", 0.0514, 0.3934, 0.8335], ["O", 0.3791, 0.5203, 0.6996], ["O", 0.8846, 0.6998, 0.9627], ["O", 0.4192, 0.9021, 0.8038], ["Zr", 0.4334, 0.8381, 0.8858], ["Zr", 0.965, 0.0049, 0.8771], ["Nb", 0.4534, 0.5463, 0.7885], ["O", 0.3311, 0.1621, 0.6501], ["O", 0.6299, 0.4577, 0.757], ["Zr", 0.8325, 0.5359, 0.6657], ["O", 0.1924, 0.3356, 0.6456], ["O", 0.147, 0.3082, 0.9618], ["O", 0.1298, 0.8236, 0.8055], ["O", 0.9653, 0.691, 0.9134], ["Zr", 0.2285, 0.2168, 0.8137], ["O", 0.7992, 0.1435, 0.9588], ["O", 0.6964, 0.1154, 0.8086], ["O", 0.1871, 0.8503, 0.9604], ["Zr", 0.1422, 0.9996, 0.6812], ["O", 0.3358, 0.3379, 0.9085], ["O", 0.8741, 0.2098, 0.6443], ["O", 0.7731, 0.4994, 0.8651], ["O", 0.5192, 0.9044, 0.7313], ["O", 0.7144, 0.1185, 0.889], ["Nb", 0.8524, 0.5097, 0.9372], ["O", 0.1165, 0.9892, 0.7264], ["O", 0.7743, 0.4598, 0.8073], ["O", 0.3407, 0.1919, 0.9574], ["Nb", 0.1611, 0.6628, 0.6678], ["O", 0.2848, 0.8993, 0.7551], ["Nb", 0.8076, 0.8921, 0.6796], ["O", 0.1025, 0.5617, 0.8144], ["O", 0.286, 0.8791, 0.8697], ["O", 0.324, 0.0932, 0.8168], ["O", 0.1654, 0.1978, 0.6956], ["O", 0.6713, 0.7951, 0.7097], ["Zr", 0.1573, 0.1877, 0.9336], ["O", 0.496, 0.4803, 0.645], ["O", 0.3664, 0.6263, 0.8076], ["O", 0.5878, 0.2408, 0.8418], ["Zr", 0.3612, 0.371, 0.6739], ["O", 0.0593, 0.3278, 0.7392], ["O", 0.9664, 0.8229, 0.8621], ["Zr", 0.741, 0.999, 0.9286], ["O", 0.8198, 0.6731, 0.6435], ["O", 0.6155, 0.5816, 0.8067], ["Nb", 0.0451, 0.8498, 0.9397], ["O", 0.0816, 0.4443, 0.6876], ["O", 0.8829, 0.3259, 0.8508], ["Nb", 0.6341, 0.3602, 0.7254], ["O", 0.2639, 0.7078, 0.7026], ["O", 0.8592, 0.0186, 0.8427], ["O", 0.8804, 0.0201, 0.7506], ["O", 0.3315, 0.3595, 0.7794], ["O", 0.2929, 0.6538, 0.6444], ["O", 0.885, 0.071, 0.695], ["Zr", 0.5053, 0.1055, 0.8041], ["O", 0.6971, 0.8572, 0.9588], ["O", 0.2669, 0.6143, 0.7525], ["O", 0.4948, 0.4904, 0.9608]]}, "structure_after_r2scan": {"lattice_angstrom": [[9.567, 5.524, 0.0], [-9.567, 5.524, 0.0], [0.0, 0.0, 46.257]], "sites_fractional": [["Ga", 0.9957, 0.5044, 0.607], ["Ga", 0.1644, 0.8317, 0.6089], ["Ga", 0.9996, 0.9996, 0.6084], ["Ga", 0.1672, 0.3348, 0.6072], ["Ga", 0.3305, 0.6637, 0.6037], ["Ga", 0.3295, 0.1641, 0.6075], ["Ga", 0.4992, 0.4987, 0.6055], ["Ga", 0.6664, 0.8355, 0.6055], ["Ga", 0.4997, 0.9967, 0.6054], ["Ga", 0.6619, 0.3289, 0.6067], ["Ga", 0.8263, 0.6692, 0.6059], ["Ga", 0.8374, 0.172, 0.6085], ["N", 0.1638, 0.6689, 0.5924], ["N", 0.3293, 0.9976, 0.5935], ["N", 0.1648, 0.1659, 0.5935], ["N", 0.3318, 0.4979, 0.592], ["N", 0.4983, 0.8305, 0.592], ["N", 0.4955, 0.3286, 0.5924], ["N", 0.662, 0.6677, 0.5916], ["N", 0.8363, 0.0042, 0.5934], ["N", 0.669, 0.165, 0.5928], ["N", 0.8269, 0.5001, 0.5933], ["N", 0.9998, 0.8331, 0.5937], ["N", 0.003, 0.3406, 0.5934], ["Ga", 0.1656, 0.6674, 0.5505], ["Ga", 0.3321, 0.9995, 0.551], ["Ga", 0.1665, 0.1664, 0.5511], ["Ga", 0.3329, 0.499, 0.5502], ["Ga", 0.5003, 0.8332, 0.55], ["Ga", 0.4992, 0.3321, 0.5506], ["Ga", 0.6659, 0.6667, 0.55], ["Ga", 0.8346, 0.0015, 0.5511], ["Ga", 0.6678, 0.1667, 0.5508], ["Ga", 0.8322, 0.4998, 0.5509], ["Ga", 0.0007, 0.8338, 0.5512], ["Ga", 0.0006, 0.3344, 0.5511], ["N", 0.0, 0.5, 0.5366], ["N", 0.1667, 0.8333, 0.5366], ["N", 0.0, 0.0, 0.5366], ["N", 0.1667, 0.3333, 0.5366], ["N", 0.3333, 0.6667, 0.5366], ["N", 0.3333, 0.1667, 0.5366], ["N", 0.5, 0.5, 0.5366], ["N", 0.6667, 0.8333, 0.5366], ["N", 0.5, 0.0, 0.5366], ["N", 0.6667, 0.3333, 0.5366], ["N", 0.8333, 0.6667, 0.5366], ["N", 0.8333, 0.1667, 0.5366], ["Ga", 0.0, 0.5, 0.4943], ["Ga", 0.1667, 0.8333, 0.4943], ["Ga", 0.0, 0.0, 0.4943], ["Ga", 0.1667, 0.3333, 0.4943], ["Ga", 0.3333, 0.6667, 0.4943], ["Ga", 0.3333, 0.1667, 0.4943], ["Ga", 0.5, 0.5, 0.4943], ["Ga", 0.6667, 0.8333, 0.4943], ["Ga", 0.5, 0.0, 0.4943], ["Ga", 0.6667, 0.3333, 0.4943], ["Ga", 0.8333, 0.6667, 0.4943], ["Ga", 0.8333, 0.1667, 0.4943], ["N", 0.1667, 0.6667, 0.4804], ["N", 0.3333, 1.0, 0.4804], ["N", 0.1667, 0.1667, 0.4804], ["N", 0.3333, 0.5, 0.4804], ["N", 0.5, 0.8333, 0.4804], ["N", 0.5, 0.3333, 0.4804], ["N", 0.6667, 0.6667, 0.4804], ["N", 0.8333, 1.0, 0.4804], ["N", 0.6667, 0.1667, 0.4804], ["N", 0.8333, 0.5, 0.4804], ["N", 0.0, 0.8333, 0.4804], ["N", 1.0, 0.3333, 0.4804], ["Ga", 0.1667, 0.6667, 0.4381], ["Ga", 0.3333, 1.0, 0.4381], ["Ga", 0.1667, 0.1667, 0.4381], ["Ga", 0.3333, 0.5, 0.4381], ["Ga", 0.5, 0.8333, 0.4381], ["Ga", 0.5, 0.3333, 0.4381], ["Ga", 0.6667, 0.6667, 0.4381], ["Ga", 0.8333, 1.0, 0.4381], ["Ga", 0.6667, 0.1667, 0.4381], ["Ga", 0.8333, 0.5, 0.4381], ["Ga", 0.0, 0.8333, 0.4381], ["Ga", 1.0, 0.3333, 0.4381], ["N", 0.0, 0.5, 0.4243], ["N", 0.1667, 0.8333, 0.4243], ["N", 0.0, 0.0, 0.4243], ["N", 0.1667, 0.3333, 0.4243], ["N", 0.3333, 0.6667, 0.4243], ["N", 0.3333, 0.1667, 0.4243], ["N", 0.5, 0.5, 0.4243], ["N", 0.6667, 0.8333, 0.4243], ["N", 0.5, 0.0, 0.4243], ["N", 0.6667, 0.3333, 0.4243], ["N", 0.8333, 0.6667, 0.4243], ["N", 0.8333, 0.1667, 0.4243], ["Ga", 0.0, 0.5, 0.382], ["Ga", 0.1667, 0.8333, 0.382], ["Ga", 0.0, 0.0, 0.382], ["Ga", 0.1667, 0.3333, 0.382], ["Ga", 0.3333, 0.6667, 0.382], ["Ga", 0.3333, 0.1667, 0.382], ["Ga", 0.5, 0.5, 0.382], ["Ga", 0.6667, 0.8333, 0.382], ["Ga", 0.5, 0.0, 0.382], ["Ga", 0.6667, 0.3333, 0.382], ["Ga", 0.8333, 0.6667, 0.382], ["Ga", 0.8333, 0.1667, 0.382], ["N", 0.1667, 0.6667, 0.3681], ["N", 0.3333, 1.0, 0.3681], ["N", 0.1667, 0.1667, 0.3681], ["N", 0.3333, 0.5, 0.3681], ["N", 0.5, 0.8333, 0.3681], ["N", 0.5, 0.3333, 0.3681], ["N", 0.6667, 0.6667, 0.3681], ["N", 0.8333, 1.0, 0.3681], ["N", 0.6667, 0.1667, 0.3681], ["N", 0.8333, 0.5, 0.3681], ["N", 0.0, 0.8333, 0.3681], ["N", 1.0, 0.3333, 0.3681], ["H", 0.3333, 1.0, 0.3461], ["H", 0.1667, 0.1667, 0.3461], ["H", 0.3333, 0.5, 0.3461], ["H", 0.5, 0.8333, 0.3461], ["H", 0.6667, 0.6667, 0.3461], ["H", 0.6667, 0.1667, 0.3461], ["H", 0.8333, 0.5, 0.3461], ["H", 0.0, 0.8333, 0.3461], ["H", 1.0, 0.3333, 0.3461], ["Ga", 0.9969, 0.4967, 0.0001], ["Ga", 0.1676, 0.8336, 0.0001], ["Ga", 0.0027, 0.9993, 0.0001], ["Ga", 0.1633, 0.3291, 0.9991], ["Ga", 0.334, 0.6647, 0.0062], ["Ga", 0.3347, 0.1719, 0.9969], ["Ga", 0.5034, 0.5006, 0.9985], ["Ga", 0.6769, 0.8331, 0.9992], ["Ga", 0.5042, 0.0037, 0.0053], ["Ga", 0.6686, 0.3378, 0.9997], ["Ga", 0.8362, 0.6691, 0.0005], ["Ga", 0.8343, 0.1626, 0.9971], ["N", 0.1674, 0.6663, 0.0135], ["N", 0.3356, 0.0026, 0.0126], ["N", 0.1698, 0.1663, 0.0138], ["N", 0.3328, 0.4979, 0.0133], ["N", 0.504, 0.8341, 0.0126], ["N", 0.5, 0.3318, 0.0137], ["N", 0.6676, 0.6646, 0.0143], ["N", 0.8379, 0.001, 0.0143], ["N", 0.6702, 0.1699, 0.0133], ["N", 0.8342, 0.5011, 0.0146], ["N", 0.0046, 0.8347, 0.0149], ["N", 0.9977, 0.3307, 0.0133], ["Ga", 0.1646, 0.6663, 0.0566], ["Ga", 0.3322, 0.0015, 0.056], ["Ga", 0.1671, 0.1662, 0.0556], ["Ga", 0.3332, 0.497, 0.0563], ["Ga", 0.5024, 0.8339, 0.057], ["Ga", 0.4997, 0.3327, 0.0554], ["Ga", 0.667, 0.6658, 0.0559], ["Ga", 0.8349, 0.001, 0.0558], ["Ga", 0.6697, 0.1696, 0.0561], ["Ga", 0.833, 0.5004, 0.0561], ["Ga", 0.9997, 0.8338, 0.0563], ["Ga", 0.9993, 0.3322, 0.0554], ["N", 0.0, 0.5, 0.07], ["N", 0.1667, 0.8333, 0.07], ["N", 0.0, 0.0, 0.07], ["N", 0.1667, 0.3333, 0.07], ["N", 0.3333, 0.6667, 0.07], ["N", 0.3333, 0.1667, 0.07], ["N", 0.5, 0.5, 0.07], ["N", 0.6667, 0.8333, 0.07], ["N", 0.5, 0.0, 0.07], ["N", 0.6667, 0.3333, 0.07], ["N", 0.8333, 0.6667, 0.07], ["N", 0.8333, 0.1667, 0.07], ["Ga", 0.0, 0.5, 0.1123], ["Ga", 0.1667, 0.8333, 0.1123], ["Ga", 0.0, 0.0, 0.1123], ["Ga", 0.1667, 0.3333, 0.1123], ["Ga", 0.3333, 0.6667, 0.1123], ["Ga", 0.3333, 0.1667, 0.1123], ["Ga", 0.5, 0.5, 0.1123], ["Ga", 0.6667, 0.8333, 0.1123], ["Ga", 0.5, 0.0, 0.1123], ["Ga", 0.6667, 0.3333, 0.1123], ["Ga", 0.8333, 0.6667, 0.1123], ["Ga", 0.8333, 0.1667, 0.1123], ["N", 0.1667, 0.6667, 0.1261], ["N", 0.3333, 1.0, 0.1261], ["N", 0.1667, 0.1667, 0.1261], ["N", 0.3333, 0.5, 0.1261], ["N", 0.5, 0.8333, 0.1261], ["N", 0.5, 0.3333, 0.1261], ["N", 0.6667, 0.6667, 0.1261], ["N", 0.8333, 1.0, 0.1261], ["N", 0.6667, 0.1667, 0.1261], ["N", 0.8333, 0.5, 0.1261], ["N", 0.0, 0.8333, 0.1261], ["N", 1.0, 0.3333, 0.1261], ["Ga", 0.1667, 0.6667, 0.1684], ["Ga", 0.3333, 1.0, 0.1684], ["Ga", 0.1667, 0.1667, 0.1684], ["Ga", 0.3333, 0.5, 0.1684], ["Ga", 0.5, 0.8333, 0.1684], ["Ga", 0.5, 0.3333, 0.1684], ["Ga", 0.6667, 0.6667, 0.1684], ["Ga", 0.8333, 1.0, 0.1684], ["Ga", 0.6667, 0.1667, 0.1684], ["Ga", 0.8333, 0.5, 0.1684], ["Ga", 0.0, 0.8333, 0.1684], ["Ga", 1.0, 0.3333, 0.1684], ["N", 0.0, 0.5, 0.1823], ["N", 0.1667, 0.8333, 0.1823], ["N", 0.0, 0.0, 0.1823], ["N", 0.1667, 0.3333, 0.1823], ["N", 0.3333, 0.6667, 0.1823], ["N", 0.3333, 0.1667, 0.1823], ["N", 0.5, 0.5, 0.1823], ["N", 0.6667, 0.8333, 0.1823], ["N", 0.5, 0.0, 0.1823], ["N", 0.6667, 0.3333, 0.1823], ["N", 0.8333, 0.6667, 0.1823], ["N", 0.8333, 0.1667, 0.1823], ["Ga", 0.0, 0.5, 0.2246], ["Ga", 0.1667, 0.8333, 0.2246], ["Ga", 0.0, 0.0, 0.2246], ["Ga", 0.1667, 0.3333, 0.2246], ["Ga", 0.3333, 0.6667, 0.2246], ["Ga", 0.3333, 0.1667, 0.2246], ["Ga", 0.5, 0.5, 0.2246], ["Ga", 0.6667, 0.8333, 0.2246], ["Ga", 0.5, 0.0, 0.2246], ["Ga", 0.6667, 0.3333, 0.2246], ["Ga", 0.8333, 0.6667, 0.2246], ["Ga", 0.8333, 0.1667, 0.2246], ["N", 0.1667, 0.6667, 0.2384], ["N", 0.3333, 1.0, 0.2384], ["N", 0.1667, 0.1667, 0.2384], ["N", 0.3333, 0.5, 0.2384], ["N", 0.5, 0.8333, 0.2384], ["N", 0.5, 0.3333, 0.2384], ["N", 0.6667, 0.6667, 0.2384], ["N", 0.8333, 1.0, 0.2384], ["N", 0.6667, 0.1667, 0.2384], ["N", 0.8333, 0.5, 0.2384], ["N", 0.0, 0.8333, 0.2384], ["N", 1.0, 0.3333, 0.2384], ["H", 0.3333, 1.0, 0.2605], ["H", 0.1667, 0.1667, 0.2605], ["H", 0.3333, 0.5, 0.2605], ["H", 0.5, 0.8333, 0.2605], ["H", 0.6667, 0.6667, 0.2605], ["H", 0.6667, 0.1667, 0.2605], ["H", 0.8333, 0.5, 0.2605], ["H", 0.0, 0.8333, 0.2605], ["H", 1.0, 0.3333, 0.2605], ["O", 0.3812, 0.6388, 0.8879], ["O", 0.5872, 0.5611, 0.8644], ["O", 0.4743, 0.2872, 0.6983], ["O", 0.5245, 0.6278, 0.7531], ["O", 0.0047, 0.9895, 0.6485], ["O", 0.4849, 0.9838, 0.6444], ["O", 0.6747, 0.3568, 0.9599], ["Zr", 0.0443, 0.4882, 0.7289], ["O", 0.1571, 0.8184, 0.6517], ["O", 0.5557, 0.895, 0.9205], ["O", 0.1137, 0.9749, 0.9102], ["O", 0.4962, 0.1141, 0.7578], ["Zr", 0.4288, 0.666, 0.7187], ["O", 0.9742, 0.1133, 0.9097], ["O", 0.6364, 0.2994, 0.6455], ["O", 0.8289, 0.3924, 0.7405], ["O", 0.0454, 0.6463, 0.7024], ["O", 0.6864, 0.8601, 0.6449], ["O", 0.739, 0.476, 0.6975], ["Zr", 0.0794, 0.8556, 0.7622], ["O", 0.5563, 0.2531, 0.9001], ["Zr", 0.785, 0.6481, 0.8841], ["Zr", 0.3742, 0.4743, 0.8731], ["O", 0.5956, 0.1369, 0.7065], ["O", 0.5502, 0.8206, 0.8475], ["Zr", 0.7362, 0.826, 0.7498], ["Nb", 0.4293, 0.9665, 0.7286], ["O", 0.1384, 0.074, 0.8496], ["O", 0.1113, 0.0433, 0.7797], ["Nb", 0.6902, 0.9405, 0.8231], ["Zr", 0.4976, 0.1352, 0.6665], ["O", 0.3917, 0.3733, 0.8271], ["Zr", 0.2319, 0.69, 0.7868], ["O", 0.691, 0.8417, 0.7914], ["Zr", 0.5035, 0.352, 0.933], ["O", 0.6947, 0.5225, 0.919], ["Zr", 0.0204, 0.2511, 0.6767], ["O", 0.9395, 0.8123, 0.6901], ["Nb", 0.6871, 0.2496, 0.8747], ["O", 0.1729, 0.3906, 0.8606], ["O", 0.029, 0.625, 0.7629], ["O", 0.8061, 0.8344, 0.9022], ["Zr", 0.8069, 0.5282, 0.7699], ["O", 0.0565, 0.2446, 0.8098], ["Zr", 0.6203, 0.4333, 0.8323], ["O", 0.8296, 0.359, 0.9086], ["Zr", 0.1726, 0.9027, 0.8425], ["O", 0.9779, 0.4928, 0.9612], ["O", 0.9904, 0.551, 0.6459], ["Zr", 0.0871, 0.1478, 0.7408], ["O", 0.8592, 0.7388, 0.7591], ["O", 0.0239, 0.9886, 0.9604], ["O", 0.3263, 0.9959, 0.6971], ["Nb", 0.0381, 0.3693, 0.8339], ["O", 0.3684, 0.4913, 0.7001], ["O", 0.8792, 0.6872, 0.9622], ["O", 0.3996, 0.8728, 0.8022], ["Zr", 0.4587, 0.8475, 0.8825], ["Zr", 0.9665, 0.9859, 0.8764], ["Nb", 0.4361, 0.502, 0.7846], ["O", 0.3202, 0.1468, 0.6494], ["O", 0.6034, 0.4057, 0.7534], ["Zr", 0.887, 0.6161, 0.6729], ["O", 0.1817, 0.3219, 0.6472], ["O", 0.1429, 0.2968, 0.9608], ["O", 0.1241, 0.8051, 0.8043], ["O", 0.9612, 0.669, 0.9127], ["Zr", 0.2137, 0.1909, 0.8112], ["O", 0.7922, 0.116, 0.9599], ["O", 0.6794, 0.0907, 0.8092], ["O", 0.1774, 0.8375, 0.96], ["Zr", 0.14, 0.9857, 0.6813], ["O", 0.3332, 0.3336, 0.9072], ["O", 0.8843, 0.2136, 0.6468], ["O", 0.7646, 0.4766, 0.8634], ["O", 0.5316, 0.8786, 0.7376], ["O", 0.6374, 0.0655, 0.8771], ["Nb", 0.8444, 0.4841, 0.9352], ["O", 0.1127, 0.9804, 0.7271], ["O", 0.776, 0.4432, 0.8063], ["O", 0.3368, 0.184, 0.9568], ["Nb", 0.1885, 0.6675, 0.67], ["O", 0.265, 0.8596, 0.7521], ["Nb", 0.8032, 0.8682, 0.6739], ["O", 0.0985, 0.539, 0.8153], ["O", 0.3001, 0.874, 0.8676], ["O", 0.3187, 0.0762, 0.816], ["O", 0.164, 0.1831, 0.6952], ["O", 0.6666, 0.7716, 0.706], ["Zr", 0.1549, 0.1774, 0.9325], ["O", 0.4867, 0.477, 0.6442], ["O", 0.3563, 0.5936, 0.8007], ["O", 0.5747, 0.2308, 0.8391], ["Zr", 0.3595, 0.352, 0.6721], ["O", 0.034, 0.2934, 0.7266], ["O", 0.9659, 0.804, 0.861], ["Zr", 0.7508, 0.9638, 0.9317], ["O", 0.8042, 0.6913, 0.645], ["O", 0.618, 0.5536, 0.7989], ["Nb", 0.0342, 0.8315, 0.9387], ["O", 0.1041, 0.4709, 0.6863], ["O", 0.8713, 0.2987, 0.8531], ["Nb", 0.6317, 0.3232, 0.7214], ["O", 0.3375, 0.7645, 0.6975], ["O", 0.8511, 0.9999, 0.8449], ["O", 0.89, 0.0164, 0.7487], ["O", 0.2883, 0.3192, 0.7717], ["O", 0.2925, 0.6431, 0.6428], ["O", 0.8776, 0.0408, 0.6904], ["Zr", 0.4911, 0.075, 0.8009], ["O", 0.7055, 0.827, 0.9616], ["O", 0.2456, 0.5945, 0.7472], ["O", 0.4926, 0.4827, 0.9604]]}, "definitions": "The barrier for holes is the channel's valence edge less the insulator's, and that for electrons is the insulator's conduction edge less the channel's. By our own rule, the glass's valence edge passes over one filled level for every 20 anions, which in oxides usually puts it 0.2 to 0.7 eV under the highest, and with nitrogen can put it further. Its conduction edge passes over up to as many empty levels that are spread over fewer than ten atoms.", "run_times": ["r²SCAN and HSE06 on the channel's crystal (4 atoms): 11 s on 16 vCPUs (Intel Xeon).", "melt, quench and vibrations of the glass with PET-MAD, 6 runs (104 atoms): 1,535 to 2,185 s each on 4 vCPUs (AMD EPYC).", "r²SCAN relaxation of the glass in the DFT code, 6 runs (104 atoms): 171 to 678 s each on 16 vCPUs (AMD EPYC, Intel Xeon).", "levels of the glass in the DFT code, once with HSE06 and twice with dielectric-dependent PBE0, 6 runs (104 atoms): 225 to 460 s each on 16 vCPUs (AMD EPYC, Intel Xeon).", "melt and quench of the insulator on the channel with PET-MAD, 10 runs (281 atoms): 625 to 1,730 s each on 16 vCPUs (AMD EPYC, Intel Xeon).", "r²SCAN relaxation of the stack in the DFT code, 10 runs (371 atoms): 413 to 655 s each on 16 vCPUs (AMD EPYC, Intel Xeon)."]}